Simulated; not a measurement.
{"defect": "interstitial O", "place": "3.1 Å into the In₀.₅Ga₀.₅As from interface 1, the upper As-terminated (001) face of In₀.₅Ga₀.₅As under Al₂O₃", "stack": "Al₂O₃ on As-terminated In₀.₅Ga₀.₅As(001)", "series": ["interstitial O in a stack of Al₂O₃ on As-terminated In₀.₅Ga₀.₅As(001), by its depth at interface 1, the upper As-terminated (001) face of In₀.₅Ga₀.₅As under Al₂O₃"], "model": "The clean cell has 247 atoms and is 11.8 × 11.7 Å in the plane. It repeats 20 Å of In₀.₅Ga₀.₅As and 12 Å of amorphous Al₂O₃, with no vacuum. The cell is a periodic stack of 20 Å of In₀.₅Ga₀.₅As(001), at its own r²SCAN lattice in the plane, and 12 Å of amorphous Al₂O₃, of about 3.2 g/cm³. The alloy is ordered, with In and Ga in alternate planes that are normal to the interface. The channel's two faces have 13 As–Al and 4 As–H bonds, and 4 As–As between their own atoms. The film has just enough oxygen to close every shell. The learned potentials NEP89 and PET-MAD melted the film and cooled it over about 110 ps, with restraints that kept the faces' chosen bonds, the layers and a small dipole, and kept it from crystallising. It was chosen from several such quenches for a clean gap and a weak field in the channel, in r²SCAN. r²SCAN made and undid 12 defects in it, to let it settle, and relaxed its atoms and its period. A real interface has many local structures, and this is only one model. Its faces' As was allowed to bond to the film's metal but not to O, which sets a large dipole. Seven As atoms there are threefold. In HSE06 the film's bands, and probably its defects' levels with them, lie 1.7 eV lower against the channel than on a cation-terminated (001) face, and the barrier for electrons is 1.1 eV in place of 2.8. Measured barriers are nearer the latter.", "method": "Plane-wave PAW DFT in our DFT code, with waves that fade out about a cutoff of 510 eV and end at 561, the one k-point (¼, ¼, ¼) and 0.01 eV of Gaussian smearing. The meta-GGA r²SCAN and the screened hybrid HSE06 each relaxed all the atoms, at a fixed lattice. The learned potential PET-MAD, which knows no charge, relaxed 78 starts near this site and proposed 26 forms. Rough neutral single points, and then the relaxed states' orbitals, suggested which charges could be stable with the Fermi level between about -0.3 and 1.1 eV on HSE06's scale below. No charge past ±4 was tried, nor past ±2 in a cell that differs from the clean one only by an O atom or an added H. r²SCAN relaxed the likeliest forms, and some that were built by rule, with the charge +2, +1, 0, −1 or −2. In each charge that it held, it also relaxed any new form among the lowest two that another learned potential found from those forms and 32 or more distortions. That search had two rounds, whose starts and forms are counted together, repeats included. The second had more and other distortions, and handed up to twice as many forms to r²SCAN. HSE06 relaxed the lowest of them and further starts, with the charge +1, 0, −1 or −2. Each charge's lowest state was then solved again, in every functional, with a free spin and a search for lower electronic states. A charge counts only if it stays at the defect. Its periodic images are removed by this study's own solution of Komsa and Pasquarello's model, with a Gaussian charge and a fitted dipole between layers of calculated permittivity, lined up at the far atoms. As a check, HSE06 relaxed each state again in a cell of twice the area, without that search. A layer's band edges are calculated apart, in the same functional on a k-mesh, and lined up by the potential at its inner atoms. They are the bulk material's, and lack a thin layer's confinement, though a monolayer's are those of the lone sheet. A crystal's have r²SCAN's shift from spin–orbit coupling, which nothing else has, and a glass's lie in the tails of its bands. No energy has vibrations or temperature.", "known_errors": "Against 10 measured levels of dangling bonds at Si and SiC under SiO₂, HSE06 was 0.58 eV off on average (28% of the gap). That failed our check, as it did no better between like cases than predicting no change. On Si its +1/0 levels were on average 0.31 eV too low (28%), and its 0/−1 levels 0.13 eV too high (12%). On SiC those of a C adatom over a second-layer C, which may not be the measured centre, were 2.01 eV too high (62%). Against 46 measured levels of main-group defects in bulk crystals, placed in the middle of such stacks' channels, HSE06 gave a value for 43, and was 0.13 eV off on average (7% of the gap). That missed our marks, but beat predicting no change between like cases. Against 24 measured levels of transition metals placed likewise, HSE06 was 0.18 eV off on average (13% of the gap). That passed our check. Against 9 measured levels in insulators, which are less surely assigned, HSE06 gave a value for 7, and was 0.54 eV off on average (8% of the insulator's calculated gap), mostly too low. That missed our marks, but beat predicting no change between like cases. Against 36 measured valence offsets at insulators, HSE06 was 0.73 eV off on average (36% of their size), mostly too low. That missed our marks, but beat predicting no change between like cases. HSE06's isotropic hyperfine couplings were a median of 22% from 9 measured ones. That missed our marks, but beat predicting no change between like cases. This stack's HSE06 barrier for holes from In₀.₅Ga₀.₅As into amorphous Al₂O₃, as a mean over its interfaces, is 1.17 eV (44%) over one laboratory's measurement. This stack's HSE06 barrier for electrons from the valence edge of In₀.₅Ga₀.₅As into amorphous Al₂O₃, as a mean over its interfaces, is 1.76 eV (52%) under the median of 2 laboratories' measurements. A 4×4 k-mesh moved r²SCAN's formation energies of seven defects by up to 0.03 eV (about 1%) in a stack on Si that is 12 Å wide, and a Si vacancy's by 0.18 eV (about 5%) in one of 11 Å. The search for forms had one round unless the method says two, and it can miss a lower one, above all in a glass. After one round, a harder search put some charge over 0.1 eV lower in r²SCAN in 18 of 70 random defects, by 0.55 eV on average (19% of those formation energies) and up to 1.3. After two, a third round did so in 8 of 50 others, by 0.47 eV on average (23% of those formation energies) and up to 1.0. A state with fewer than two unpaired electrons had our DFT code's light search for lower electronic states, and its standard one lowered none of 180 such states. In 139 defects, VASP's r²SCAN levels on the same structures differed by 0.02 eV on average (0.8% of the first layer's HSE06 gap).", "notes": ["A cell of twice the area moves HSE06's energy of charge −1 by -0.32 eV, so the values aren't converged to better than that.", "In charge −1 it lies 1.1 Å into the In₀.₅Ga₀.₅As from interface 1, the upper As-terminated (001) face of In₀.₅Ga₀.₅As under Al₂O₃.", "In charge −2 it lies 0.7 Å into the In₀.₅Ga₀.₅As from interface 1, the upper As-terminated (001) face of In₀.₅Ga₀.₅As under Al₂O₃.", "At a level outside the gap of In₀.₅Ga₀.₅As, one of the two charges would in time give its carrier to those bands. It stays at the defect here, since this thin cell's gap is wider or its own atoms hold it."], "conventions": "Edges, levels and orbitals count from each functional's own valence edge of In₀.₅Ga₀.₅As, where that layer comes nearest to the defect. A formation energy has the Fermi level there, and exchanges atoms with O₂ molecules. Atoms keep their numbers in the clean stack. The near atoms' places count from the defect's centre, with z across the layers. Each is at its periodic image nearest that, so a bond may cross the cell's edge. An IAO charge is an atom's charge in our DFT code's intrinsic atomic orbitals. A distortion includes any shift of whole layers against each other, which so small a cell can exaggerate.", "band_edges_eV": {"HSE06": {"In₀.₅Ga₀.₅As": {"valence": 0.0, "conduction": 0.52}, "amorphous Al₂O₃": {"valence": -4.07, "conduction": 1.37}}, "HISS": {"In₀.₅Ga₀.₅As": {"valence": 0.0, "conduction": 0.84}, "amorphous Al₂O₃": {"valence": -4.67, "conduction": 1.84}}, "TASK": {"In₀.₅Ga₀.₅As": {"valence": 0.0, "conduction": 0.83}, "amorphous Al₂O₃": {"valence": -3.77, "conduction": 2.35}}, "r²SCAN": {"In₀.₅Ga₀.₅As": {"valence": 0.0, "conduction": 0.19}, "amorphous Al₂O₃": {"valence": -3.41, "conduction": 0.96}}, "G₀W₀ from HSE06, in the bulk crystal, on HSE06's scale, with no like correction to the defect's levels": {"known_error": "G₀W₀'s edges aren't shown to be better than the hybrids'. It has no vertex terms or vibrations, its gap of Si is 1.41 eV, or 26% over the 1.12 measured at room temperature, and a start from r²SCAN made seven crystals' gaps 6 to 15% narrower.", "In₀.₅Ga₀.₅As": {"valence": -0.53, "conduction": 0.14}}}, "lowest held charges as the Fermi level rises through the gap of In₀.₅Ga₀.₅As": {"HSE06": ["0"], "HISS": ["0", "−2"], "TASK": ["0", "−1", "−2"], "r²SCAN": ["0"]}, "charge_transition_levels": [{"charges": "0/−1", "eV": {"HSE06": 0.78, "HISS": 0.92, "TASK": 0.3}, "against In₀.₅Ga₀.₅As": {"over the conduction edge": ["HSE06", "HISS"], "in the gap": ["TASK"]}, "in_HSE06": {"both_charges_can_be_the_lowest": false, "mass_weighted_distortion_angstrom_root_u": 23.5, "note": "The two charges differ in their bonds, so the distortion and any relaxation energy include that rebonding, which may have a barrier.", "from the edges of In₀.₅Ga₀.₅As, eV": {"over_valence": 0.78, "under_conduction": -0.26}, "from the edges of amorphous Al₂O₃, eV": {"over_valence": 4.85, "under_conduction": 0.59}, "eV in a cell of twice the area": 0.35}}, {"charges": "0/−2", "eV": {"HSE06": 0.62, "HISS": 0.83, "TASK": 0.47, "r²SCAN": 0.36}, "against In₀.₅Ga₀.₅As": {"over the conduction edge": ["HSE06", "r²SCAN"], "in the gap": ["HISS", "TASK"]}, "in_HSE06": {"both_charges_can_be_the_lowest": true, "mass_weighted_distortion_angstrom_root_u": 20.6, "note": "The two charges differ in their bonds, so the distortion and any relaxation energy include that rebonding, which may have a barrier.", "from the edges of In₀.₅Ga₀.₅As, eV": {"over_valence": 0.62, "under_conduction": -0.1}, "from the edges of amorphous Al₂O₃, eV": {"over_valence": 4.69, "under_conduction": 0.75}, "eV in a cell of twice the area": 0.58}}, {"charges": "−1/−2", "eV": {"HSE06": 0.47, "HISS": 0.75, "TASK": 0.65}, "against In₀.₅Ga₀.₅As": {"in the gap": ["HSE06", "HISS", "TASK"]}, "in_HSE06": {"both_charges_can_be_the_lowest": false, "mass_weighted_distortion_angstrom_root_u": 13.4, "note": "The two charges differ in their bonds, so the distortion and any relaxation energy include that rebonding, which may have a barrier.", "from the edges of In₀.₅Ga₀.₅As, eV": {"over_valence": 0.47, "under_conduction": 0.05}, "from the edges of amorphous Al₂O₃, eV": {"over_valence": 4.54, "under_conduction": 0.9}, "at the fixed atoms of charge −1": {"relaxation_energy_eV": 0.62}, "eV in a cell of twice the area": 0.8}}], "U = E(q+1) + E(q−1) − 2E(q), in eV, by q": {"−1": {"HSE06": -0.31, "HISS": -0.16, "TASK": 0.35}}, "charge_states": [{"charge": "0", "formation_energy_eV": {"HSE06": -1.36, "HISS": -1.56, "r²SCAN": -1.52}, "in_HSE06": {"net_spin_moment_mu_B": 0, "atoms": [{"atom": "O248", "bonds_angstrom": {"As85": 1.762, "Ga94": 1.803}, "bond_angles_degrees": [140.2], "iao_charge": -0.81}, {"atom": "As85", "bonds_angstrom": {"O248": 1.762, "Ga80": 2.463, "In77": 2.644, "In95": 2.672}, "bond_angles_degrees": [91.7, 103.1, 108.1, 109.4, 116.4, 127.5], "iao_charge": 0.4, "iao_charge_in_the_clean_stack": -0.17}, {"atom": "Ga94", "bonds_angstrom": {"O248": 1.803, "As101": 2.44, "As86": 2.487, "As102": 2.642}, "bond_angles_degrees": [85.5, 106.1, 107.1, 113.6, 120.3, 123.9], "iao_charge": 0.45, "iao_charge_in_the_clean_stack": 0.15}], "new_bonds_angstrom": {"As85–O248": 1.76, "Ga94–O248": 1.8}, "broken_bonds_angstrom": {"As85–Ga94": 3.35}, "largest_move_of_a_host_atom_angstrom": {"within 5 Å": 0.5, "beyond": 0.22}, "included_correction_for_periodic_images_eV": 0.0, "near_atoms_angstrom": {"O248": [0.0, 0.0, 0.0], "As85": [-1.35, 0.54, -1.0], "Ga94": [0.54, -1.44, 0.94], "Ga80": [0.17, 1.7, -2.55], "As102": [1.69, 0.3, 2.56], "As88": [1.5, 2.98, -0.95], "As86": [1.79, -2.91, -0.63], "In91": [3.03, 1.59, 0.67], "In95": [-3.01, 1.64, 0.78], "As101": [-1.1, -2.87, 2.05], "In77": [-2.67, -1.34, -2.3], "As70": [1.62, 0.08, -3.74], "In73": [3.23, -1.35, -2.17], "As98": [-3.82, -0.62, 1.93], "H106": [-0.08, -4.0, 2.03], "Al114": [0.29, 1.54, 4.22], "As103": [-1.85, 3.82, 1.74]}}, "change of HSE06's formation energy in a cell of twice the area, eV": 0.11, "higher_forms_without_the_electronic_search": {"r²SCAN": [{"eV_higher": 0.08, "net_spin_moment_mu_B": 0, "new_bonds_angstrom": {"As88–O248": 1.77, "Ga96–O248": 1.83}, "broken_bonds_angstrom": {"As88–Ga96": 3.23}}, {"eV_higher": 0.31, "net_spin_moment_mu_B": 0, "new_bonds_angstrom": {"As85–O248": 1.74, "In95–O248": 2.06}, "broken_bonds_angstrom": {"As85–In95": 3.48}}]}}, {"charge": "−1", "formation_energy_eV": {"HSE06": -0.58, "HISS": -0.65}, "in_HSE06": {"net_spin_moment_mu_B": 1, "atoms": [{"atom": "O248", "bonds_angstrom": {"Al114": 1.73, "Ga96": 1.835}, "bond_angles_degrees": [142.3], "iao_charge": -0.89}, {"atom": "As103", "bonds_angstrom": {"As100": 2.414, "Al171": 2.419, "In95": 2.638}, "bond_angles_degrees": [110.4, 117.9, 126.2], "iao_charge": -0.07, "iao_charge_in_the_clean_stack": -0.18}, {"atom": "Ga96", "bonds_angstrom": {"O248": 1.835, "As88": 2.454, "As104": 2.487, "As87": 2.642}, "bond_angles_degrees": [102.0, 102.5, 107.3, 109.5, 116.4, 118.8], "iao_charge": 0.39, "iao_charge_in_the_clean_stack": 0.07}, {"atom": "Al114", "bonds_angstrom": {"O248": 1.73, "O246": 1.816, "O191": 1.89, "As102": 2.52}, "bond_angles_degrees": [85.6, 97.3, 100.5, 101.0, 125.8, 139.0], "iao_charge": 1.11, "iao_charge_in_the_clean_stack": 1.11}, {"atom": "O132", "bonds_angstrom": {"Al157": 1.69, "Al158": 1.718}, "bond_angles_degrees": [113.1], "iao_charge": -0.94, "iao_charge_in_the_clean_stack": -0.9}, {"atom": "O137", "bonds_angstrom": {"Al178": 1.771, "Al192": 1.848, "Al138": 1.974}, "bond_angles_degrees": [91.8, 118.2, 144.6], "iao_charge": -0.89, "iao_charge_in_the_clean_stack": -0.89}, {"atom": "Al157", "bonds_angstrom": {"O132": 1.69, "O168": 1.793, "O125": 1.829, "O154": 1.872}, "bond_angles_degrees": [98.7, 98.7, 101.6, 104.3, 107.1, 142.7], "iao_charge": 1.33, "iao_charge_in_the_clean_stack": 1.31}, {"atom": "Al155", "bonds_angstrom": {"O226": 1.734, "O243": 1.751, "O174": 1.765, "O139": 1.832}, "bond_angles_degrees": [90.0, 107.4, 107.6, 114.9, 116.7, 119.1], "iao_charge": 1.36, "iao_charge_in_the_clean_stack": 1.34}], "new_bonds_angstrom": {"Ga96–O248": 1.83, "Al114–O248": 1.73, "O137–Al138": 1.97}, "broken_bonds_angstrom": {"Ga96–As103": 3.75, "Al114–O132": 2.74, "O137–Al157": 2.52, "Al155–O164": 2.79}, "largest_move_of_a_host_atom_angstrom": {"within 5 Å": 1.02, "beyond": 0.48}, "hirshfeld_spins": {"As103": 0.58, "As100": 0.09}, "hyperfine_couplings_MHz": [{"atom": "As103", "isotope": "As-75", "isotropic": 126.4, "principal_values": [-81.5, -75.2, 536.0]}, {"atom": "In93", "isotope": "In-115", "isotropic": 458.9, "principal_values": [442.2, 445.0, 489.6]}, {"atom": "As100", "isotope": "As-75", "isotropic": 110.9, "principal_values": [66.8, 89.9, 175.9]}, {"atom": "In95", "isotope": "In-115", "isotropic": -130.7, "principal_values": [-141.7, -127.7, -122.8]}], "localised_orbitals": [{"eV": 1.07, "spin": "down", "filling": 0.0, "share_on_the_near_atoms": 0.61, "largest_shares": {"As103": 0.46, "As100": 0.08}}], "included_correction_for_periodic_images_eV": 0.02, "near_atoms_angstrom": {"As85": [-1.08, 0.27, -0.66], "Ga94": [0.35, -1.24, 0.75], "Ga80": [0.3, 1.48, -2.34], "As102": [1.71, 0.29, 2.44], "As86": [1.72, -2.89, -0.6], "In95": [-3.02, 1.54, 0.8], "As88": [1.77, 2.85, -0.98], "In77": [-2.54, -1.36, -2.18], "In91": [3.25, 1.44, 0.65], "O248": [-0.07, 3.05, 1.96], "As101": [-1.07, -2.83, 2.02], "Al114": [0.24, 2.11, 3.38], "As70": [1.7, -0.03, -3.72], "In73": [3.3, -1.48, -2.17], "As98": [-3.8, -0.69, 1.96], "Ga96": [0.73, 4.2, 0.78], "H106": [0.06, -3.84, 2.01], "O246": [-1.44, 1.89, 4.01], "As103": [-2.76, 3.82, 2.1], "O191": [0.36, 3.55, 4.6], "O132": [0.6, 0.76, 5.74], "Al171": [-1.54, 3.8, 4.19], "As87": [-0.88, 5.78, -0.59], "As104": [2.5, 5.23, 2.19], "Al158": [1.0, -0.84, 6.22], "O154": [-2.03, 0.99, 6.56], "Al157": [-0.29, 1.59, 6.91], "As100": [-4.3, 5.67, 2.05], "O139": [2.14, -3.27, 6.45], "O168": [0.67, 3.07, 7.22], "O125": [-0.01, 0.74, 8.5], "O243": [0.73, -5.92, 6.16], "Al155": [1.41, -4.74, 7.26], "O226": [0.12, -4.19, 8.28], "O137": [-1.43, 2.68, 8.87], "Al138": [-1.7, 0.76, 9.25], "Al192": [0.29, 3.35, 8.97], "O174": [2.97, -5.13, 7.97], "Al178": [-3.14, 3.03, 9.16]}}, "change of HSE06's formation energy in a cell of twice the area, eV": -0.32}, {"charge": "−2", "formation_energy_eV": {"HSE06": -0.11, "HISS": 0.11, "r²SCAN": -0.81}, "in_HSE06": {"net_spin_moment_mu_B": 0, "atoms": [{"atom": "O248", "bonds_angstrom": {"Al114": 1.728, "Ga96": 1.828}, "bond_angles_degrees": [157.0], "iao_charge": -0.93}, {"atom": "As87", "bonds_angstrom": {"Ga78": 2.418, "In93": 2.613, "In79": 2.625}, "bond_angles_degrees": [93.2, 106.8, 108.9], "iao_charge": -0.25, "iao_charge_in_the_clean_stack": -0.17}, {"atom": "Ga96", "bonds_angstrom": {"O248": 1.828, "As88": 2.52, "As104": 2.538, "As103": 2.662}, "bond_angles_degrees": [77.1, 99.3, 100.4, 104.1, 125.7, 130.1], "iao_charge": 0.36, "iao_charge_in_the_clean_stack": 0.07}, {"atom": "O137", "bonds_angstrom": {"Al178": 1.778, "Al192": 1.852, "Al138": 1.98}, "bond_angles_degrees": [91.5, 118.2, 143.8], "iao_charge": -0.89, "iao_charge_in_the_clean_stack": -0.89}, {"atom": "Al157", "bonds_angstrom": {"O132": 1.745, "O168": 1.793, "O125": 1.831, "O154": 1.878}, "bond_angles_degrees": [95.1, 95.8, 98.5, 105.4, 107.8, 149.3], "iao_charge": 1.34, "iao_charge_in_the_clean_stack": 1.31}, {"atom": "Al155", "bonds_angstrom": {"O226": 1.733, "O243": 1.746, "O174": 1.766, "O139": 1.822}, "bond_angles_degrees": [89.7, 106.3, 107.0, 114.2, 118.7, 119.6], "iao_charge": 1.36, "iao_charge_in_the_clean_stack": 1.34}, {"atom": "O164", "bonds_angstrom": {"Al235": 1.683, "Al192": 1.71}, "bond_angles_degrees": [125.5], "iao_charge": -0.95, "iao_charge_in_the_clean_stack": -0.92}], "new_bonds_angstrom": {"Ga96–O248": 1.83, "Al114–O248": 1.73, "O137–Al138": 1.98}, "broken_bonds_angstrom": {"As87–Ga96": 3.08, "O137–Al157": 2.47, "Al155–O164": 2.74}, "largest_move_of_a_host_atom_angstrom": {"within 5 Å": 0.93, "beyond": 0.46}, "included_correction_for_periodic_images_eV": 0.15, "near_atoms_angstrom": {"As85": [-1.02, 0.23, -0.64], "Ga94": [0.43, -1.32, 0.71], "Ga80": [0.31, 1.54, -2.29], "As102": [1.75, 0.05, 2.42], "In95": [-2.81, 1.59, 0.87], "As88": [1.65, 2.95, -0.82], "As86": [1.76, -2.92, -0.67], "O248": [0.49, 2.57, 2.32], "In91": [3.15, 1.48, 0.74], "In77": [-2.55, -1.31, -2.18], "As101": [-1.06, -2.85, 1.94], "As70": [1.71, 0.03, -3.69], "In73": [3.32, -1.41, -2.14], "Al114": [0.29, 1.74, 3.82], "Ga96": [0.58, 4.01, 1.2], "As98": [-3.78, -0.67, 1.99], "H106": [0.03, -3.9, 1.98], "As103": [-2.0, 3.91, 1.83], "Ga78": [0.28, -4.27, -2.24], "In93": [-2.69, -4.45, 0.49], "In79": [-2.56, 4.51, -2.11], "O132": [0.5, 0.78, 5.59], "As87": [-0.83, -5.81, -0.74], "As104": [2.49, 5.27, 2.31], "O154": [-2.04, 0.97, 6.6], "Al157": [-0.31, 1.63, 6.88], "O139": [2.12, -3.33, 6.44], "O168": [0.78, 3.0, 7.3], "O125": [-0.01, 0.7, 8.43], "O243": [0.68, -5.95, 6.19], "Al155": [1.39, -4.78, 7.28], "O226": [0.1, -4.2, 8.28], "O137": [-1.42, 2.65, 8.83], "Al138": [-1.7, 0.73, 9.19], "Al192": [0.29, 3.34, 9.0], "O174": [2.96, -5.14, 8.01], "Al178": [-3.14, 3.0, 9.12], "O164": [0.54, 5.03, 9.03], "Al235": [-0.68, -5.56, 9.18]}}, "change of HSE06's formation energy in a cell of twice the area, eV": 0.02}], "to_add_to_HSE06's_formation_energies_eV": {"with O from amorphous Al₂O₃ that is in equilibrium with the element Al": 5.0}, "charges_tried_and_not_held": {"HSE06": {"+1": "the charge or a change of bonds went elsewhere in the stack"}, "r²SCAN": {"+1": "the charge or a change of bonds went elsewhere in the stack", "−1": "the charge or a change of bonds went elsewhere in the stack"}}, "agreement_of_the_functionals": {"formation_energies_of_one_sign": "2 of 3"}, "run_times": ["r²SCAN relaxation in our DFT code, 17 runs (247 to 248 atoms): 162 to 1,706 s each on 16 vCPUs (AMD EPYC, AMD EPYC 9755, Intel Xeon 6975P-C, Intel Xeon Platinum 8488C).", "search of the defect's forms with the learned potential PET-MAD, 2 runs (248 atoms): 365 to 537 s each on 16 vCPUs (AMD EPYC).", "r²SCAN single point with a search for lower states in our DFT code, 3 runs (247 to 248 atoms): 108 to 218 s each on 32 vCPUs (AMD EPYC, AMD EPYC 9755).", "r²SCAN rough single points on the proposed forms in our DFT code, 5 runs (248 atoms): 124 to 248 s each on 16 vCPUs (AMD EPYC, AMD EPYC 9755, Intel Xeon 6975P-C).", "relaxations with a learned potential, and not DFT, 4 runs (248 atoms): 7 to 14 s each on one shared H100.", "HSE06 relaxation in our DFT code, 6 runs (247 to 248 atoms): 280 to 1,466 s each on 32 vCPUs (AMD EPYC, Intel Xeon).", "HSE06 single point with a search for lower states in our DFT code (247 atoms): 54 s on one H200.", "HSE06 single point with a search for lower states in our DFT code, 4 runs (248 atoms): 54 to 133 s each on one H100.", "HISS single point with a search for lower states in our DFT code, 3 runs (248 atoms): 69 to 88 s each on one H100.", "HISS single point with a search for lower states in our DFT code (247 atoms): 81 s on one H200.", "TASK single point with a search for lower states in our DFT code, 3 runs (248 atoms): 16 to 18 s each on one H100.", "TASK single point with a search for lower states in our DFT code (247 atoms): 102 s on 32 vCPUs (AMD EPYC).", "r²SCAN relaxation in our DFT code (247 atoms): 17 s on one H100.", "HSE06 relaxation in our DFT code (494 atoms): 60 s on one H200.", "HSE06 relaxation in our DFT code, 3 runs (495 atoms): 64 to 152 s each on one H100."]}